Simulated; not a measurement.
{"formula": "CuSe2O5", "space_group": "Pbcn", "property": "electric field gradients and quadrupole couplings", "method": {"name": "r²SCAN+U (U = 3 eV on Cu)", "program": "dft", "known_error": "In our tests on 74 crystals, none a known magnet or with a U, 83 quadrupole couplings lay typically 10% from the measured ones, but small ones can be far off, and in four salts with nearly degenerate d orbitals Fe's Mössbauer splittings were mostly 1.6 to 3 times too large."}, "notes": ["The gradients are for atoms at rest. Vzz is the tensor's principal value of largest size. A coupling is the size of eQVzz/h, for the isotope's tabulated quadrupole moment Q (Stone, IAEA, INDC(NDS)-0833, 2021). A site's number counts its element's sites in the structure's order.", "The gradients are those of the magnetic state, whose order, uneven filling of the orbitals or slight distortion can give a site a gradient or an asymmetry that the structure's symmetry forbids. Where it makes a site's atoms differ, the largest is given. An NQR line leaves out the hyperfine field of that order, which would split it.", "The remaining notes are on the crystal's structure and ground state.", "In our tests on ten oxides and oxychlorides of divalent Cu, the gap in r²SCAN with a U missed measured ones by 0.4 eV on average, and was from 1.0 too narrow to 0.4 too wide.", "r²SCAN+U can choose the wrong magnetic order, or give one to a crystal that really has none."], "caution": "Some of these results are doubtful; see the notes after them.", "values": {"sites": {"Cu": {"Vzz_1e21_V_per_m2": 24.1, "asymmetry": 0.03, "Vzz_axis": "towards a neighbouring O", "isotope": "63Cu", "quadrupole_coupling_size_MHz": 128, "highest_NQR_line_MHz": 64.1}, "Se": {"Vzz_1e21_V_per_m2": -36.8, "asymmetry": 0.48}, "O1": {"Vzz_1e21_V_per_m2": 15.1, "asymmetry": 0.82, "isotope": "17O", "quadrupole_coupling_size_MHz": 9.35, "highest_NQR_line_MHz": 2.55}, "O2": {"Vzz_1e21_V_per_m2": 13.9, "asymmetry": 0.72, "isotope": "17O", "quadrupole_coupling_size_MHz": 8.59, "highest_NQR_line_MHz": 2.38}, "O3": {"Vzz_1e21_V_per_m2": 13.9, "asymmetry": 0.14, "isotope": "17O", "quadrupole_coupling_size_MHz": 8.59, "highest_NQR_line_MHz": 2.57}}}, "structure": {"cell": {"a": 6.706, "b": 10.725, "c": 5.864}, "sites": [["Cu", "4c", 0, 0.0647, 0.25], ["Se", "8d", 0.1281, 0.3459, 0.0172], ["O", "4c", 0, 0.4285, 0.25], ["O", "8d", 0.1594, 0.0657, 0.5289], ["O", "8d", 0.1977, 0.2142, 0.1437]], "relaxed_in": "r²SCAN+U (U = 3 eV on Cu)", "starting_structure": "a calculated one from the Alexandria database"}, "ground_state": {"method": "r²SCAN+U", "program": "dft", "energy_above_hull_meV_per_atom": 21, "magnetic_order": "antiferromagnetic"}, "notes_on_the_results": {"notes": ["Among the atoms of Cu, Vzz lies along 2 different directions.", "By Löwdin's projections, Cu's d orbitals hold 9.21 electrons, and dxy + dx²−y² − (dxz + dyz)/2 − dz² is +0.73, with z along the axis of Vzz. These counts move charge from anions to cations, so they compare only between sites with like neighbours, and to about 0.03 electron. A positive imbalance makes Vzz more positive, but uneven p orbitals, which aren't counted, often outweigh it.", "Where the asymmetry is near 1, Vzz's sign and axis say little.", "The remaining notes are on the crystal's structure and ground state.", "The crystal lies 21 meV per atom above another structure of this formula, a measured one (COD 2211417) in space group C2/c.", "The electrons with a U may settle in several states, and this is the lowest that a search found in this cell."]}, "run_times": {"this_property": ["r²SCAN+U single point with electric field gradients (64 atoms, 60 k-points, spin-polarised): 6.6 min on 16 vCPUs (Intel Xeon).", "r²SCAN+U single point (64 atoms, 60 k-points, spin-polarised): 6.7 min on 16 vCPUs (Intel Xeon).", "Together these used 3.5 vCPU-hours."]}}